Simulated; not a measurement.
{"formula": "CuSbS3", "space_group": "R-3", "property": "point defect", "of": {"defect": "interstitial S"}, "method": {"name": "r²SCAN+rVV10 supercell at one k-point, searched from several starting structures in PBEsol, corrected for its size, and set against HSE06's band edges", "program": "VASP 6.6.1, with our DFT code for the band edges and the permittivity, and pydefect 0.10.1 for the correction"}, "notes": ["The remaining notes are on the crystal's structure and ground state.", "r²SCAN+rVV10 puts Cu's and Ag's filled d levels too high, so such a compound's gap is typically 0.6 to 1.1 eV too narrow, and can close."], "caution": "Some of these results are doubtful; see the notes after them.", "values": {"host_band_gap_eV": 0.87, "stable_charges": [0], "further_charges_may_be_stable": true, "transition_levels": [], "formation_energy_with_fermi_level_at_valence_band_top_eV": {"0": 1.28, "-1": 2.45, "-2": 3.79}, "formation_energy_with_fermi_level_in_mid_gap_eV": 1.28, "growth_for_these_energies": {"favours_the_defect": "most", "chemical_potentials_from_elements_at_0_K_eV": {"S": -0.03}, "in_equilibrium_with": ["the phases into which the crystal would decompose, in its place", "solid CuS₂ from the Materials Project", "solid Sb₂S₃ from the Materials Project", "solid Cu₉Sb₄S₁₂ (structure by analogy)"]}}, "structure": {"cell": {"a": 6.282, "c": 18.16}, "sites": [["Cu", "6c", 0, 0, 0.0752], ["Sb", "6c", 0, 0, 0.3345], ["S", "18f", 0.0033, 0.3522, 0.9168]], "relaxed_in": "r²SCAN+rVV10", "starting_structure": "a calculated one from the Alexandria database"}, "ground_state": {"method": "r²SCAN+rVV10", "program": "our DFT code", "energy_above_hull_meV_per_atom": 38, "magnetic_order": "none"}, "notes_on_the_results": {"notes": ["Charges from 0 to −2 were calculated, in a supercell of 60 atoms whose images lie 11.3 Å apart. There, at one mean-value k-point, away from Γ, VASP relaxed ten defect structures with PBEsol, and then, with r²SCAN+rVV10, the best at each charge that the defect held. A relaxation stops, often at its first step in the second functional, once it is predicted to gain under 4 meV more in the first or 8 meV in the second, and that gain is counted. One that runs out of steps may have up to 50 meV left. The size correction (after Kumagai and Oba) uses a static permittivity of 7.3 to 18.4 by axis, from our DFT code's perturbation theory with r²SCAN. That functional gives this crystal a direct gap of only 0.34 eV, so the permittivity is a rough one, from a coarse k-mesh that avoids the points of high symmetry.", "Aligned by the mean electrostatic potential, HSE06's valence-band top lies 0.46 eV below r²SCAN+rVV10's, and its conduction-band bottom 0.11 eV above r²SCAN+rVV10's, whose gap is 0.30 eV with the supercell's settings. These values leave out spin–orbit coupling, which narrows the ground state's gap by 0.02 eV. Unless it is said below, a deep level stays put while those edges move, so its depth changes by that edge's shift.", "The defect is neutral at every Fermi level, with no level in the gap. No negative state was found to be stable in the gap (though the crossing (0/−1) lies only 0.30 eV inside the conduction band).", "At a charge of 0, it has 1 S at 1.99 Å.", "At a charge of −2 it or the atoms near it can rearrange, but the best such structure that was found misses being stable by 0.77 eV where it comes nearest: it has 1 S at 2.01 Å and 2 Cu at 2.23 to 2.37 Å, and one Cu atom has moved 1.6 Å away from it.", "These energies put the crystal 38 meV per atom above its competing phases of other formulas, so it is taken as level with them, which narrows the chemical potentials' range or fixes them. From its element at 0 K, whatever else that would form, it costs 0.03 eV less.", "No run was made at a positive charge, since the search stops where PBEsol shows no level of the defect's own for more holes, so such a state isn't ruled out.", "At a charge of −1, where it isn't stable, the last carriers may be the band's own, which only so small a cell holds near the defect. Only its likeliest places were calculated, so a lower one may have been missed. Only the nearest neighbours are listed, so longer bonds may be left out."], "on_the_method": {"known_error": "This sort of defect wasn't checked systematically, but donors' levels deeper than 0.1 eV were 0.4 eV from measured ones on average, and anion vacancies' 0.6 eV; formation energies were 0.5 eV off for Schottky and Frenkel pairs, nearly all in halides, and a like calculation of neutral oxygen vacancies was 0.8 eV off."}}, "run_times": {"this_property": ["Our DFT code, r²SCAN single point, 2 runs (10 atoms): 8 s (4×4×4 k-mesh) and 12 s (200 k-points) on 4 vCPUs (AMD EPYC).", "Our DFT code, r²SCAN single point with band energies (10 atoms, 100 k-points, bands at 112 k-points): 9 s on 16 vCPUs (AMD EPYC).", "Our DFT code, r²SCAN single point with band energies (10 atoms, 100 k-points, bands at 13 k-points): 15 s on 4 vCPUs (AMD EPYC).", "Our DFT code, HSE06 single point with band energies (10 atoms, 81 k-points, bands at 2 k-points): 77 s on 16 vCPUs (AMD EPYC).", "Our DFT code, HSE06 single point (10 atoms, 81 k-points): 57 s on 16 vCPUs (AMD EPYC).", "Our DFT code, r²SCAN single point with band energies (10 atoms, 98 k-points, bands at 4 k-points): 6 s on 4 vCPUs (AMD EPYC).", "Our DFT code, r²SCAN DFPT permittivity and Born charges with their ground state (10 atoms, 50 k-points): 2.4 min on 16 vCPUs (AMD EPYC).", "Our DFT code, r²SCAN DFPT Γ-point phonons with their ground state (10 atoms, 50 k-points): 8.3 min on 16 vCPUs (AMD EPYC).", "pydefect, finite-size charge corrections, 6 runs: 2 to 3 s each on 4 vCPUs (AMD EPYC), summing to 15 s.", "Its runs, timed or not, include those on the perfect crystal, and any on an element, but not those behind its hull of competing phases."]}}